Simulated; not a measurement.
{"formula": "TlCeSiS4", "space_group": "P-1", "property": "band gap", "method": {"name": "HSE06, without phonons or spin–orbit coupling", "program": "dft", "known_error": "We have no test on such magnets, and in our tests on 44 magnetic insulators of 3d metals HSE06 missed the measured gap by 0.7 eV on average."}, "notes": ["Whether the gap is direct is judged in the zone of the magnetic cell, which is twice as large as the crystal's primitive cell and folds its bands.", "Spin–orbit coupling, which is left out, splits a partly filled f shell, and may change this gap markedly.", "The remaining notes are on the crystal's structure and ground state.", "r²SCAN leaves the 4f electron of trivalent Ce at the Fermi level, which can make an insulator a metal. A partly filled 4f shell has several states in r²SCAN, and a calculation can end in one that is up to 0.1 eV per atom above the lowest.", "r²SCAN+rVV10 can choose the wrong magnetic order, or give one to a crystal that really has none."], "values": {"band_gap_eV": 3.32, "gap_type": "indirect", "least_direct_gap_eV": 3.38, "band_gap_with_spin_orbit_eV": null}, "structure": {"cell": {"a": 6.53, "b": 6.55, "c": 8.622, "alpha": 89.54, "beta": 72.02, "gamma": 87.76}, "sites": [["Tl", "2i", 0.2323, 0.2487, 0.0673], ["Ce", "2i", 0.2636, 0.2672, 0.5532], ["Si", "2i", 0.29, 0.7485, 0.3115], ["S", "2i", 0.0954, 0.7584, 0.1579], ["S", "2i", 0.105, 0.7365, 0.5636], ["S", "2i", 0.491, 0.5078, 0.7344], ["S", "2i", 0.4953, 0.999, 0.2787]], "relaxed_in": "r²SCAN+rVV10", "starting_structure": "a calculated one from the Alexandria database"}, "ground_state": {"method": "r²SCAN+rVV10", "program": "dft", "energy_above_hull_meV_per_atom": 0, "band_gap_eV": 0.98, "band_gap_with_spin_orbit_eV": 0.91, "magnetic_order": "antiferromagnetic"}, "notes_on_the_results": {"notes": ["HSE06 with spin–orbit coupling isn't set up here for magnets. The change that the coupling makes in r²SCAN+rVV10 would leave a gap of 3.25 eV, but what it does to this partly filled shell there needn't hold in HSE06.", "The remaining notes are on the crystal's structure and ground state.", "The crystal's relaxation began in space group P2_1/m with 14 atoms in the primitive cell, and didn't keep that symmetry."]}, "run_times": {"this_property": ["HSE06 single point with band energies (28 atoms, 12 k-points, bands at 8 k-points, spin-polarised): 51 min on 32 vCPUs (Intel Xeon)."]}}